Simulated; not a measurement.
{"formula": "Ir9In5B4", "space_group": "P-62m", "property": "plasma frequency and Fermi velocity", "method": {"name": "r²SCAN", "program": "The DFT code and BoltzTraP2 26.3.1", "known_error": "In our tests on 28 metals, its plasma frequencies missed the measured ones by 13% in the median and were mostly too high, most of all in the magnets Fe and FeSn, at 1.7 and 2.6 times the measured."}, "notes": ["BoltzTraP2 interpolated the bands from 2912 irreducible k-points. The sums over the Fermi surface are at 300 K, without spin–orbit coupling. The plasma frequency is Drude's, unscreened. All electrons are taken to have one mean free path λ, which isn't calculated. Correlations that make electrons heavier are left out."], "structure": {"cell": {"a": 5.596, "c": 10.321}, "sites": [["Ir", "3f", 0.4786, 0, 0], ["Ir", "6i", 0.4766, 0, 0.2754], ["In", "1a", 0, 0, 0], ["In", "2d", "1/3", "2/3", 0.5], ["In", "2e", 0, 0, 0.3446], ["B", "4h", "1/3", "2/3", 0.1467]], "relaxed_in": "r²SCAN", "starting_structure": "a calculated one from the Materials Project"}, "values": {"plasma_frequency_eV": 3.68, "rms_fermi_velocity_1e5_m_per_s": 5.06, "resistivity_times_mean_free_path_1e-16_ohm_m2": 19.5, "lowest_plasma_frequency_eV": 3.56, "highest_plasma_frequency_eV": 3.91, "resistivity_times_mean_free_path_along_best_axis_1e-16_ohm_m2": 17.8, "resistivity_times_mean_free_path_along_worst_axis_1e-16_ohm_m2": 20.4}, "ground_state": {"method": "r²SCAN", "program": "dft", "energy_above_hull_meV_per_atom": 0, "magnetic_order": "none"}, "notes_on_the_results": {"notes": ["The plasma frequency is 3.56 eV in the ab plane and 3.91 along c, with a root mean square of 3.68. On their own k-mesh, these sums have 0.32 states per eV and atom at the Fermi level.", "The resistivity times λ is 20.4 × 10⁻¹⁶ Ω m² in the ab plane and 17.8 along c, with a harmonic mean of 19.5."]}, "run_times": {"this_property": ["r²SCAN single point with band energies, 14 runs (18 atoms, 196 k-points): from 12 s (bands at 36 k-points) to 1.8 min (bands at 971 k-points) on 16 vCPUs (AMD EPYC), summing to 14 min.", "BoltzTraP2, band interpolation and Boltzmann transport, 6 runs (18 atoms): from 4 s (8 bands, 165 irreducible k-points) to 71 s (8 bands, 2,912 irreducible k-points) on 4 vCPUs (Intel Xeon), summing to 1.7 min.", "Together these used 4.0 vCPU-hours."]}}